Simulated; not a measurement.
{"material": "amorphous SiO₂/largely crystalline HfO₂ with an oxide layer of 50% W and 50% Yb, at 10.9×10¹⁴ cations/cm²", "family": "thinner and thicker dipole layers between amorphous silica and largely crystalline hafnia", "design": {"dopant": "Yb", "codopant": "W", "share": 50, "cations": 12}, "added_cations_1e14_per_cm2": {"W": 5.44, "Yb": 5.44}, "method": "Learned potentials made this structure. NEP89 quenched the two films, and PET-MAD relaxed them, and then, with every mass set to 25 u, melted the middle of the stack at 5000 K, held it at 3200 K for 4.5 ps, cooled it to 1400 K in 9 ps and then to 100 K, and relaxed it. r²SCAN in VASP at 420 eV (PAW, Γ point, dipole correction) then relaxed it for up to 12 steps, towards 0.12 eV/Å. Atoms tagged 0 stayed where the potentials put them, and those tagged 2 moved as one body. A threshold shift is the vacuum step of a blank, which is the same stack with a layer of HfO₂, less this stack's. The learned potential is poor for open 4f shells, so it melted Lu in place of Yb, and only the DFT relaxation tells the two apart. There Yb is trivalent, with its 4f electrons held in the core, so their levels are left out of the gap. Our DFT code has no PAW file of Eu, Gd or Yb with 4f in the core, so VASP calculated these cells. The undoped ones are our DFT code's. The blank's layer has as many cations as this one. What HSE06 adds to the blank is taken from a blank with eight. No cell was tested for whether bonds still join the silica to the hafnia.", "check_against_measurements": "At this dose the method failed its check. With La, Al and Y, mean shifts from the blank were 0.37 V off, where predicting no shift gives 0.29, though the three came out in the measured order. From the stack with no layer, which wasn't the check's zero, they were 0.20 V off. The measured values were interpolated or scaled from other doses, and the other elements and quantities are unchecked at this one. No measured shift was compared for W. No measured shift was compared for Yb.", "limits": "There is no silicon channel, gate metal or fixed charge, and the layer was put at the interface by hand. The potentials have no explicit long-range electrostatics. PET-MAD's energies favour large dipoles more than r²SCAN's do, so it probably exaggerates differences between layers. The slab's free faces can set its gap. The melt's height is fixed by an assumed volume for each oxide, which the added thickness mostly repeats.", "note": "This is one small glass. Its step scatters from glass to glass by 0.6 to 1.2 V, depending on the layer, so only the mean of many is a prediction. A state's shares are of its weight inside VASP's PAW spheres, and another division would give other shares.", "zero_of_the_shifts": "The blank only adds HfO₂ to HfO₂, which should shift nothing, yet its vacuum step lies 0.41 ± 0.05 V from that of the stack with no layer, for an unknown cause. So the zero of these shifts is unsure by about that much, and those from the blank were mostly more negative than the measured ones. This layer's mean shift is negative from the blank and positive from the stack with no layer, so the calculation doesn't show which way it moves a threshold.", "threshold_shift_of_all_cells_V": {"mean": -0.281, "standard_error": 0.092, "cells": 128, "mean_from_the_stack_with_no_layer": 0.129}, "r2SCAN": {"vacuum_step_hafnia_less_silica_eV": 0.354, "slab_gap_eV": 2.308, "highest_filled_state_shares": {"O": 0.93, "Si": 0.0, "Hf": 0.07, "Yb": 0.0, "W": 0.0}, "lowest_empty_state_shares": {"O": 0.22, "Si": 0.0, "Hf": 0.04, "Yb": 0.03, "W": 0.71}, "threshold_shift_V": -1.421, "largest_force_left_eV_per_angstrom": 0.384, "dopants": {"W": {"effective_coordination_number": 4.45, "oxygen_bond_angstrom": 1.842, "share_of_its_oxygens_on_Si": 0.15, "share_of_its_oxygens_on_Hf": 0.3}, "Yb": {"effective_coordination_number": 5.16, "oxygen_bond_angstrom": 2.188, "share_of_its_oxygens_on_Si": 0.33, "share_of_its_oxygens_on_Hf": 0.37}}, "Si_O_Si_bridges": 42, "oxygens_on_one_Si": 11, "O_O_bonds": 0}, "structure_from_the_learned_potentials": {"cell_angstrom": [10.5, 10.5, 32.0], "elements": "O O Si O Si O Si O O O O Si O Si O O Si O O O O O O Si O O O O Si O O O Si Si Si O O Si O O Si O Si O O Si Si O O Si O Si Si O Si Si O O O O O O O O O O O Si O O Si Si Hf O O Hf O Hf Hf O O O O O O Hf O Hf O O O O O Hf Hf O Hf Hf O O Hf Hf O O Hf Hf Hf O O Hf O Hf O O O O O O Hf Hf O O O Hf O Hf O O O O O O O O O O O O Hf O O O Hf Hf Yb Yb O O Yb O Yb O O O W O O O W O O O Yb W O O O O O O W O O O O O O O O W Yb O W", "tags": "111000110001001010101111110011110111101001001100010100001011100110110101222222112212222211212222122111211211212111222212121211211121111121121121111111111111111111111111111111111111111", "positions_angstrom": [[2.843, 3.169, 14.478], [4.868, 4.803, 10.008], [2.04, 7.098, 11.292], [10.055, 2.446, 9.16], [4.059, 4.326, 6.21], [10.076, 6.903, 8.001], [4.502, 5.226, 11.696], [8.808, 2.417, 12.538], [9.13, 8.247, 6.123], [6.52, 6.773, 7.964], [8.006, 0.011, 6.055], [4.465, 8.996, 10.873], [5.602, 4.932, 6.144], [1.937, 6.441, 5.902], [1.233, 7.126, 9.911], [5.473, 0.71, 6.792], [7.27, 5.816, 12.039], [7.048, 4.171, 8.196], [8.475, 6.782, 12.418], [9.766, 10.467, 7.908], [8.922, 0.351, 10.326], [5.364, 8.043, 9.882], [2.78, 6.51, 20.898], [3.295, 1.15, 9.658], [4.131, 2.554, 9.858], [3.002, 8.355, 11.233], [3.003, 5.303, 5.364], [2.064, 6.485, 7.527], [8.524, 9.489, 11.099], [5.318, 3.239, 15.465], [1.92, 3.862, 9.533], [7.283, 4.43, 12.858], [3.913, 1.186, 6.636], [9.85, 7.64, 12.644], [6.626, 4.248, 9.765], [2.653, 6.395, 15.614], [3.017, 5.806, 11.546], [9.46, 9.825, 6.418], [7.384, 5.506, 10.427], [7.665, 1.368, 8.249], [1.809, 9.397, 6.159], [7.691, 9.806, 12.396], [6.841, 5.403, 7.141], [6.835, 9.361, 8.168], [7.979, 8.262, 10.091], [0.891, 2.69, 10.134], [6.793, 7.977, 9.023], [0.389, 10.054, 5.634], [3.007, 0.001, 5.927], [7.307, 2.877, 12.321], [3.948, 2.685, 5.918], [3.506, 3.904, 9.196], [1.074, 7.456, 8.362], [0.328, 6.162, 5.597], [9.141, 1.09, 8.924], [9.542, 6.713, 6.475], [8.103, 2.131, 19.123], [3.537, 4.511, 7.69], [4.108, 10.364, 10.054], [6.875, 2.974, 10.701], [0.884, 6.939, 12.459], [3.166, 1.264, 8.082], [1.465, 8.93, 7.722], [5.097, 9.366, 12.243], [5.67, 6.25, 12.164], [2.218, 7.992, 5.397], [1.212, 0.563, 16.466], [10.233, 3.085, 13.032], [8.254, 5.712, 6.362], [4.834, 8.686, 17.513], [6.946, 0.243, 7.298], [4.028, 8.329, 18.926], [9.921, 8.896, 26.199], [2.918, 2.399, 24.63], [8.166, 4.803, 26.626], [8.17, 0.989, 25.11], [9.916, 2.401, 24.627], [4.668, 0.989, 25.114], [4.906, 5.695, 20.958], [8.667, 8.7, 21.15], [2.918, 7.646, 24.614], [1.169, 10.041, 26.631], [7.206, 4.14, 17.053], [8.172, 10.045, 26.632], [9.92, 5.119, 24.811], [6.42, 8.898, 26.203], [6.418, 10.373, 24.821], [1.171, 6.234, 25.094], [2.515, 8.898, 16.138], [8.06, 7.886, 17.689], [4.666, 10.044, 26.636], [9.781, 3.814, 20.881], [9.924, 7.647, 24.611], [2.92, 3.652, 26.212], [6.419, 3.655, 26.207], [8.167, 2.359, 26.583], [1.237, 5.214, 21.331], [9.918, 3.653, 26.209], [9.921, 10.373, 24.815], [5.063, 2.299, 18.416], [4.668, 0.154, 21.078], [5.097, 4.296, 17.254], [4.671, 2.357, 26.587], [1.102, 3.692, 22.658], [6.609, 2.489, 22.566], [1.17, 0.988, 25.109], [3.071, 3.114, 19.307], [7.413, 8.58, 15.08], [1.169, 7.598, 26.569], [9.899, 7.814, 22.365], [1.17, 4.797, 26.627], [8.236, 5.177, 21.516], [3.267, 3.951, 21.237], [4.16, 9.303, 22.337], [6.419, 5.12, 24.806], [8.172, 7.604, 26.565], [6.415, 2.4, 24.627], [2.921, 5.117, 24.813], [2.921, 7.754, 22.521], [8.17, 6.238, 25.092], [9.637, 9.594, 16.237], [4.671, 4.801, 26.628], [0.804, 9.428, 18.658], [2.919, 8.895, 26.202], [1.219, 1.168, 22.902], [9.887, 2.343, 22.486], [1.165, 2.354, 26.584], [6.107, 1.605, 20.834], [1.201, 6.483, 22.997], [3.069, 1.419, 20.78], [6.421, 7.65, 24.613], [1.464, 1.948, 18.773], [10.044, 6.316, 20.991], [9.665, 2.762, 17.082], [1.166, 8.863, 21.895], [8.362, 6.462, 22.968], [4.673, 7.604, 26.565], [10.202, 1.314, 20.677], [10.163, 2.717, 19.235], [2.919, 10.372, 24.818], [5.059, 7.638, 19.968], [4.651, 1.494, 22.914], [4.67, 6.236, 25.092], [2.76, 2.471, 22.593], [0.659, 6.078, 14.685], [1.35, 10.461, 20.49], [5.074, 6.137, 16.545], [8.791, 6.016, 15.801], [1.74, 5.734, 17.658], [10.201, 4.591, 13.598], [6.156, 10.053, 13.756], [8.308, 3.649, 22.841], [6.9, 0.668, 17.159], [0.534, 3.171, 11.597], [8.731, 7.972, 16.046], [6.16, 4.284, 21.753], [9.948, 8.841, 11.609], [9.922, 7.826, 14.239], [4.012, 7.626, 16.132], [0.322, 7.45, 16.666], [4.552, 4.745, 19.138], [4.487, 6.401, 22.847], [1.243, 2.595, 15.886], [4.471, 2.624, 14.041], [0.331, 2.108, 14.135], [8.198, 1.185, 22.949], [3.049, 3.846, 17.278], [2.968, 7.317, 18.223], [6.957, 6.145, 20.323], [6.18, 10.088, 19.536], [8.974, 4.476, 16.915], [4.798, 8.315, 14.759], [9.343, 4.995, 18.519], [6.263, 1.94, 13.118], [0.454, 4.668, 16.287], [1.398, 4.417, 19.367], [4.301, 0.888, 14.262], [4.5, 3.848, 12.5], [3.407, 9.646, 19.656], [0.919, 9.375, 16.904], [7.282, 8.136, 19.714], [1.798, 1.326, 10.246], [6.577, 1.26, 18.745]]}, "structure_after_r2SCAN": {"cell_angstrom": [10.5, 10.5, 32.0], "elements": "O O Si O Si O Si O O O O Si O Si O O Si O O O O O O Si O O O O Si O O O Si Si Si O O Si O O Si O Si O O Si Si O O Si O Si Si O Si Si O O O O O O O O O O O Si O O Si Si Hf O O Hf O Hf Hf O O O O O O Hf O Hf O O O O O Hf Hf O Hf Hf O O Hf Hf O O Hf Hf Hf O O Hf O Hf O O O O O O Hf Hf O O O Hf O Hf O O O O O O O O O O O O Hf O O O Hf Hf Yb Yb O O Yb O Yb O O O W O O O W O O O Yb W O O O O O O W O O O O O O O O W Yb O W", "tags": "111000110001001010101111110011110111101001001100010100001011100110110101222222112212222211212222122111211211212111222212121211211121111121121121111111111111111111111111111111111111111", "positions_angstrom": [[3.03, 3.132, 14.516], [4.933, 4.758, 10.004], [2.115, 7.08, 11.297], [10.055, 2.446, 9.16], [4.059, 4.326, 6.21], [10.076, 6.903, 8.001], [4.576, 5.21, 11.698], [8.926, 2.427, 12.631], [9.13, 8.247, 6.123], [6.52, 6.773, 7.964], [8.006, 0.011, 6.055], [4.509, 9.013, 10.896], [5.602, 4.932, 6.144], [1.937, 6.441, 5.902], [1.33, 7.174, 9.903], [5.473, 0.71, 6.792], [7.338, 5.829, 12.032], [7.048, 4.171, 8.196], [8.547, 6.787, 12.412], [9.766, 10.467, 7.908], [8.935, 0.332, 10.32], [5.377, 8.042, 9.892], [3.105, 6.55, 20.92], [3.277, 1.132, 9.659], [4.126, 2.532, 9.867], [3.109, 8.313, 11.373], [3.003, 5.303, 5.364], [2.064, 6.485, 7.527], [8.594, 9.448, 11.09], [5.539, 3.296, 15.481], [1.932, 3.854, 9.522], [7.375, 4.436, 12.832], [3.913, 1.186, 6.636], [9.931, 7.631, 12.645], [6.677, 4.236, 9.775], [2.828, 6.431, 15.628], [3.086, 5.765, 11.472], [9.46, 9.825, 6.418], [7.43, 5.511, 10.414], [7.665, 1.368, 8.249], [1.809, 9.397, 6.159], [7.816, 9.723, 12.429], [6.841, 5.403, 7.141], [6.835, 9.361, 8.168], [8.003, 8.256, 10.067], [0.892, 2.698, 10.144], [6.793, 7.977, 9.023], [0.389, 10.054, 5.634], [3.007, 0.001, 5.927], [7.438, 2.882, 12.319], [3.948, 2.685, 5.918], [3.522, 3.896, 9.204], [1.074, 7.456, 8.362], [0.328, 6.162, 5.597], [9.141, 1.09, 8.924], [9.542, 6.713, 6.475], [8.422, 2.154, 19.189], [3.537, 4.511, 7.69], [4.042, 10.306, 10.009], [7.013, 2.965, 10.692], [0.966, 6.921, 12.455], [3.166, 1.264, 8.082], [1.465, 8.93, 7.722], [5.216, 9.533, 12.18], [5.732, 6.256, 12.157], [2.218, 7.992, 5.397], [1.35, 0.588, 16.428], [10.351, 3.142, 13.096], [8.254, 5.712, 6.362], [5.047, 8.73, 17.482], [6.946, 0.243, 7.298], [4.295, 8.362, 18.931], [10.264, 8.976, 26.199], [3.26, 2.479, 24.63], [8.509, 4.883, 26.625], [8.513, 1.069, 25.11], [10.258, 2.481, 24.627], [5.011, 1.069, 25.113], [5.229, 5.73, 20.978], [9.01, 8.76, 21.185], [3.261, 7.727, 24.613], [1.512, 10.121, 26.631], [7.437, 4.165, 17.118], [8.515, 10.125, 26.631], [10.262, 5.199, 24.811], [6.763, 8.978, 26.203], [6.761, 10.454, 24.821], [1.514, 6.314, 25.093], [2.712, 8.943, 16.185], [8.26, 7.872, 17.748], [5.009, 10.124, 26.636], [10.091, 3.861, 20.908], [10.267, 7.727, 24.611], [3.263, 3.732, 26.211], [6.762, 3.735, 26.206], [8.51, 2.439, 26.582], [1.564, 5.271, 21.363], [10.26, 3.733, 26.209], [10.264, 10.453, 24.815], [5.312, 2.358, 18.454], [4.95, 0.225, 21.096], [5.346, 4.365, 17.276], [5.014, 2.437, 26.587], [1.435, 3.742, 22.661], [6.941, 2.54, 22.581], [1.512, 1.068, 25.109], [3.372, 3.163, 19.325], [7.548, 8.58, 15.134], [1.512, 7.678, 26.569], [10.229, 7.857, 22.382], [1.512, 4.877, 26.627], [8.564, 5.224, 21.552], [3.592, 3.99, 21.246], [4.471, 9.357, 22.33], [6.762, 5.2, 24.805], [8.515, 7.685, 26.564], [6.757, 2.48, 24.626], [3.264, 5.197, 24.813], [3.247, 7.8, 22.535], [8.513, 6.318, 25.091], [9.779, 9.628, 16.295], [5.014, 4.881, 26.627], [1.022, 9.487, 18.696], [3.262, 8.976, 26.201], [1.549, 1.23, 22.918], [10.213, 2.414, 22.501], [1.508, 2.434, 26.584], [6.397, 1.661, 20.85], [1.546, 6.533, 23.009], [3.346, 1.469, 20.785], [6.764, 7.73, 24.612], [1.774, 2.055, 18.685], [10.376, 6.354, 21.024], [9.912, 2.792, 17.135], [1.495, 8.891, 21.922], [8.706, 6.517, 22.986], [5.016, 7.684, 26.564], [10.579, 1.397, 20.69], [10.469, 2.768, 19.276], [3.262, 10.452, 24.817], [5.358, 7.656, 19.928], [4.969, 1.546, 22.917], [5.013, 6.316, 25.092], [3.077, 2.524, 22.606], [0.794, 6.13, 14.722], [1.658, 10.476, 20.543], [5.299, 6.178, 16.523], [9.019, 6.036, 15.821], [1.99, 5.755, 17.695], [10.306, 4.665, 13.611], [6.277, 10.007, 13.796], [8.624, 3.714, 22.855], [7.178, 0.73, 17.203], [0.573, 3.194, 11.606], [8.903, 7.995, 16.086], [6.477, 4.316, 21.752], [10.03, 8.793, 11.551], [10.039, 7.869, 14.229], [4.203, 7.654, 16.132], [0.507, 7.499, 16.645], [4.837, 4.806, 19.143], [4.818, 6.466, 22.842], [1.488, 2.638, 15.992], [4.677, 2.617, 14.087], [0.511, 2.23, 14.218], [8.539, 1.264, 22.946], [3.314, 3.921, 17.288], [3.222, 7.345, 18.229], [7.266, 6.23, 20.414], [6.456, 10.136, 19.574], [9.213, 4.501, 16.965], [4.931, 8.32, 14.691], [9.591, 5.034, 18.579], [6.381, 1.938, 13.091], [0.684, 4.704, 16.316], [1.7, 4.47, 19.406], [4.529, 0.881, 14.394], [4.607, 3.857, 12.524], [3.687, 9.675, 19.68], [1.099, 9.409, 16.928], [7.582, 8.216, 19.78], [1.779, 1.319, 10.233], [6.859, 1.329, 18.795]]}, "run_times": ["melt and quench of 2 cells with the learned potential PET-MAD, 64 runs (183 atoms): 2,363 to 5,221 s each on 4 vCPUs (AMD EPYC, Intel Xeon).", "r²SCAN relaxation in VASP, 128 runs (183 atoms): 1,918 to 6,652 s each on 16 vCPUs (AMD EPYC, Intel Xeon).", "HSE06 single point in VASP, 4 runs (183 atoms): 1,917 to 3,871 s each on 16 vCPUs (AMD EPYC)."]}